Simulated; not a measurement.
{"formula": "AgCd3(CO3)4", "space_group": "C2", "property": "band gap", "method": {"name": "HSE06, without phonons or spin–orbit coupling", "program": "dft", "known_error": "We have no test on such magnets, and in our tests on 44 magnetic insulators of 3d metals HSE06 missed the measured gap by 0.7 eV on average."}, "notes": ["The least direct gap is taken within one spin.", "HSE06's band edges were sought on its k-mesh, at points where the ground state's bands lie at or near their edges, and where its own levels pointed to a narrower gap. So a place that symmetry doesn't fix is usually taken from those bands, and is only rough.", "Coordinates of k are in the reciprocal axes of the conventional cell.", "The remaining notes are on the crystal's structure and ground state.", "Without a U, r²SCAN can turn an insulating oxide or halide with moments into a metal.", "r²SCAN can give a metal moments that are too large, or that the real one lacks, and can choose the wrong order."], "caution": "The crystal's structure or ground state is in some doubt; see the notes after the results.", "structure": {"cell": {"a": 7.942, "b": 9.998, "c": 6.432, "beta": 110.46}, "sites": [["Ag", "2a", 0, 0, 0], ["Cd", "2a", 0, 0.4914, 0], ["Cd", "4c", 0.2403, 0.7747, 0.5222], ["C", "2b", 0, 0.0373, 0.5], ["C", "2b", 0, 0.5129, 0.5], ["C", "4c", 0.2394, 0.7484, 0.0233], ["O", "2b", 0, 0.6409, 0.5], ["O", "2b", 0, 0.9094, 0.5], ["O", "4c", 0.0607, 0.4483, 0.3687], ["O", "4c", 0.074, 0.1, 0.3804], ["O", "4c", 0.1759, 0.8118, 0.155], ["O", "4c", 0.1988, 0.3139, 0.1033], ["O", "4c", 0.2387, 0.62, 0.0209]], "relaxed_in": "r²SCAN", "starting_structure": "a calculated one from the Alexandria database"}, "values": {"band_gap_eV": 0.08, "gap_type": "indirect", "valence_top_at": "zone-boundary point k = (0, 1, 0.5)", "conduction_bottom_at": "Γ", "least_direct_gap_eV": 0.51, "least_direct_gap_at": "near k = (0, 0.16, 0.5)", "sizes_of_the_largest_moments_within_atomic_spheres_μB": {"Ag": 0.4, "O": 0.11}}, "ground_state": {"method": "r²SCAN", "program": "dft", "energy_above_hull_meV_per_atom": 46, "band_gap_eV": 0.0, "magnetic_order": "ferromagnetic"}, "notes_on_the_results": {"notes": ["Both edges belong to the minority spin.", "The remaining notes are on the crystal's structure and ground state.", "The crystal's relaxation began in space group R32 with 20 atoms in the primitive cell, and didn't keep that symmetry.", "The ground state's Fermi level lies about 0.4 eV below a gap of about 3.0 eV, with 1 hole between them for every 20 atoms. A functional without exact exchange, or a high symmetry, can spread out a carrier that the real crystal traps."]}, "run_times": {"this_property": ["HSE06 single point with band energies, 3 runs (20 atoms, 84 k-points, spin-polarised): from 2.5 min (bands at 7 k-points) to 3.4 min (bands at 15 k-points) on 16 vCPUs (Intel Xeon), summing to 8.8 min.", "PBEsol+U single point (20 atoms, 12 k-points, spin-polarised): 8 s on 4 vCPUs (Intel Xeon).", "HSE06 single point (20 atoms, 84 k-points, spin-polarised): 57 s on 16 vCPUs (AMD EPYC).", "Together these used 2.6 vCPU-hours."]}}